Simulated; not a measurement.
{"formula": "C4H22Cl3NdO10", "space_group": "P-1", "property": "relaxed structure and formation energy", "method": {"name": "r²SCAN+rVV10", "program": "our DFT code", "known_error": "On molecular and organic crystals with hydrogen in our tests, none with a Hubbard U, it put 14 formation energies 0.1 eV per atom below their measured enthalpies, and made volumes 5% too small, on average. Its competing phases and elements may have used any of our builds. Put on one zero, their energies agreed within 0.13 meV per atom in nine of ten, but about one magnetic run in fifty ended in another state."}, "notes": ["The hull is built from a list of measured and predicted phases of these elements, in the same method. Most of those were relaxed by a learned potential and then loosely by DFT, which in a few left the potential's cell as it was.", "The formation energy leaves out zero-point energy, which matters with so much hydrogen.", "An organic compound can lie far above the hull and still keep, since its bonds change only over high barriers.", "The groups are judged by their atoms' distances, and leave out bonds to metals.", "A label such as H1 counts that element's sites, in the structure's order.", "Our list of phases has no other structure of this formula, so none was compared.", "Nd is calculated as trivalent, with its 4f electrons held in the core, so their moment and levels are left out. Its PAW file is pslibrary's, regenerated with an added f projector that was set by agreement with VASP.", "Holding 4f in the core leaves false steps in formation energy from one lanthanide to the next. In our tests against measurement, and relative to La₂O₃, the sesquioxides in plain r²SCAN are bound too weakly by 0.4 eV for each Pr, 0.25 for Nd and 0.1 for Sm, and too strongly by up to 0.1 for Tb to Er and 0.2 for Tm. Gd's and Lu's, with 4f in the valence, are 0.15 and 0.2 too weak on that scale. The steps are smaller in alloys. The energy above the hull mostly cancels these steps. A frozen 4f shell overstates the lanthanides' contraction. In our r²SCAN tests against measured cells, insulators' volumes were typically 2% too large with Pr or Nd and 1 to 2% too small with Dy to Tm, against 0.5% too large with Y, La or Lu.", "The gap in r²SCAN+rVV10 is usually too narrow, but the 4f levels that are left out, above all Pr's and Tb's, can really lie inside a wide gap, and make the real one narrower still."], "values": {"formation_energy_eV_per_atom": -1.043, "energy_above_hull_meV_per_atom": 67, "band_gap_eV": 5.61, "gap_is_direct": false, "least_direct_gap_eV": 5.77, "density_g_per_cm3": 2.16, "volume_Å3_per_atom": 9.26, "magnetic_order_without_4f_moments": "none", "covalent_groups_of_non_metals_per_formula_unit": {"C4H10O4": 1, "H2O": 6}, "dimensions_of_bonding": 1, "is_polar": false, "nearest_neighbours_Å": {"H–O": 0.97, "H–C": 1.09, "H–Cl": 2.02, "Nd–O": 2.43}, "neighbours": {"Nd": "8 O at 2.43 to 2.54 Å and 1 Cl at 2.94 Å", "H1, H8 and H20": "1 O at 0.99 Å, facing 1 O at 1.65 to 1.73 Å (O–H···O 167 to 174°)", "H2, H10, H12, H13, H15 and H19": "1 C at 1.09 Å", "H3, H4, H6, H9, H11, H16, H17, H18, H21 and H22": "1 O at 0.98 to 0.99 Å, facing 1 Cl at 2.02 to 2.24 Å (O–H···Cl 163 to 178°)", "H5 and H14": "1 O at 0.97 to 0.98 Å, facing 1 Cl at 2.27 to 2.29 Å (O–H···Cl 163 to 166°)", "H7": "1 O at 0.98 Å, facing 1 O at 1.79 Å (O–H···O 164°)", "C1 and C4": "1 H at 1.09 Å, 1 O at 1.43 to 1.44 Å and 2 C at 1.51 to 1.53 Å", "C2 and C3": "2 H at 1.09 Å (109° apart), 1 O at 1.43 Å and 1 C at 1.51 Å (O–C–C 106°)", "O1 and O8": "2 H at 0.98 to 0.99 Å (104 to 105° apart)", "O2, O4, O5 and O10": "2 H at 0.97 to 0.99 Å (105 to 106° apart) and 1 Nd at 2.43 to 2.53 Å", "O3, O6, O7 and O9": "1 H at 0.98 to 0.99 Å, 1 C at 1.43 to 1.44 Å and 1 Nd at 2.49 to 2.54 Å", "Cl1": "1 H at 2.02 Å", "Cl2": "4 H (1 at 2.10, 2 at 2.14 and 1 at 2.15 Å)", "Cl3": "1 H at 2.15 Å (bonded to another atom) and 1 Nd at 2.94 Å"}, "lowest_mixture_of_other_formulas": [{"formula": "NdCl3·6H2O", "space_group": "P2/c", "share_of_atoms": 0.55, "formation_energy_eV_per_atom": -1.408, "structure_is_from": "the Materials Project"}, {"formula": "H2O", "space_group": "R-3", "share_of_atoms": 0.3, "formation_energy_eV_per_atom": -1.067, "structure_is_from": "the Materials Project"}, {"formula": "C", "share_of_atoms": 0.087}, {"formula": "CH4", "space_group": "I-43m", "share_of_atoms": 0.062, "formation_energy_eV_per_atom": -0.258, "structure_is_from": "the Materials Project"}], "energy_above_that_mixture_meV_per_atom": 67}, "measured": ["Measured at an unlisted temperature: a = 7.506 Å, b = 10.163 Å, c = 10.394 Å, α = 85.40°, β = 84.23° and γ = 78.63° (Inorganic Chemistry, 2003; COD 4314213). The relaxed volume is 4.0% smaller. In the measured cell, the relaxed fractional coordinates put every atom but H within 0.14 Å of its measured place, and every H within 0.68 Å. A measured place of H is often rough, above all where it was found with X-rays, which hardly see H and put it too near the atom that it is bonded to.", "Measured: volume 9.65 Å³/atom (293 K, diffraction)."], "structure": {"cell": {"a": 7.385, "b": 10.056, "c": 10.212, "alpha": 85.46, "beta": 85.24, "gamma": 79.17}, "sites": [["Nd", "2i", 0.2351, 0.2423, 0.2548], ["H", "2i", 0.0229, 0.2578, 0.5333], ["H", "2i", 0.0699, 0.4297, 0.6291], ["H", "2i", 0.0874, 0.5368, 0.8483], ["H", "2i", 0.0762, 0.7997, 0.2547], ["H", "2i", 0.1313, 0.7783, 0.8607], ["H", "2i", 0.095, 0.5189, 0.119], ["H", "2i", 0.1186, 0.1404, 0.6834], ["H", "2i", 0.1049, 0.9787, 0.3781], ["H", "2i", 0.0959, 0.2318, 0.9816], ["H", "2i", 0.1287, -0.0001, 0.069], ["H", "2i", 0.1848, 0.8125, 0.7123], ["H", "2i", 0.2178, 0.0234, 0.9034], ["H", "2i", 0.274, 0.5828, 0.4964], ["H", "2i", 0.263, 0.995, 0.4632], ["H", "2i", 0.3756, 0.4094, 0.5264], ["H", "2i", 0.3951, 0.5028, 0.2982], ["H", "2i", 0.3577, 0.2466, 0.7301], ["H", "2i", 0.4148, 0.1663, 0.6036], ["H", "2i", 0.4347, 0.8707, 0.0589], ["H", "2i", 0.4864, 1.0348, 0.7719], ["H", "2i", 0.4337, 0.3531, 0.0078], ["H", "2i", 0.4709, 0.5941, 0.881], ["C", "2i", 0.0802, 0.4449, 0.5216], ["C", "2i", 0.2327, 0.043, 0.0054], ["C", "2i", 0.2673, 0.4788, 0.4759], ["C", "2i", 0.4224, 0.981, 0.048], ["O", "2i", 0.0131, 0.844, 0.333], ["O", "2i", 0.0466, 0.4347, 0.1409], ["O", "2i", 0.0677, 0.3214, 0.4642], ["O", "2i", 0.0794, 0.8099, 0.7762], ["O", "2i", 0.1701, 0.0468, 0.4077], ["O", "2i", 0.2114, 0.1857, 0.0206], ["O", "2i", 0.2913, 0.4616, 0.3374], ["O", "2i", 0.3536, 0.1602, 0.6924], ["O", "2i", 0.4338, 0.0336, 0.1727], ["O", "2i", 0.4515, 0.3414, 0.102], ["Cl", "2i", 0.1637, 0.7116, 0.0767], ["Cl", "2i", 0.3664, 0.4345, 0.8038], ["Cl", "2i", 0.4413, 0.8304, 0.5879]], "relaxed_in": "r²SCAN+rVV10", "before_relaxation": {"source": "a measured one from the Crystallography Open Database", "space_group": "P-1", "cell": {"a": 7.506, "b": 10.163, "c": 10.394, "alpha": 85.4, "beta": 84.23, "gamma": 78.63}, "sites": [["Nd", "2i", 0.2407, 0.2454, 0.2548], ["H", "2i", 0.036, 0.272, 0.522], ["H", "2i", 0.0718, 0.4332, 0.6155], ["H", "2i", 0.081, 0.533, 0.85], ["H", "2i", 0.084, 0.799, 0.26], ["H", "2i", 0.096, 0.777, 0.853], ["H", "2i", 0.098, 0.513, 0.11], ["H", "2i", 0.108, 0.136, 0.689], ["H", "2i", 0.109, 0.987, 0.381], ["H", "2i", 0.13, 0.225, 0.985], ["H", "2i", 0.1441, 0.0042, 0.0662], ["H", "2i", 0.191, 0.795, 0.718], ["H", "2i", 0.2237, 0.0277, 0.9219], ["H", "2i", 0.2667, 0.5731, 0.4887], ["H", "2i", 0.269, 0.997, 0.455], ["H", "2i", 0.3603, 0.4222, 0.5176], ["H", "2i", 0.38, 0.492, 0.305], ["H", "2i", 0.392, 0.227, 0.743], ["H", "2i", 0.42, 0.171, 0.61], ["H", "2i", 0.4358, 0.8838, 0.0604], ["H", "2i", 0.457, 0.986, 0.812], ["H", "2i", 0.473, 0.347, 0.009], ["H", "2i", 0.482, 0.599, 0.868], ["C", "2i", 0.0807, 0.447, 0.5209], ["C", "2i", 0.2351, 0.0431, 0.0113], ["C", "2i", 0.2644, 0.4807, 0.4729], ["C", "2i", 0.4229, 0.9818, 0.0485], ["O", "2i", 0.015, 0.8434, 0.3317], ["O", "2i", 0.0491, 0.4377, 0.1474], ["O", "2i", 0.0741, 0.323, 0.4639], ["O", "2i", 0.0752, 0.8045, 0.7654], ["O", "2i", 0.1791, 0.0472, 0.4038], ["O", "2i", 0.2113, 0.1851, 0.0284], ["O", "2i", 0.2911, 0.4617, 0.3367], ["O", "2i", 0.357, 0.1607, 0.6944], ["O", "2i", 0.4365, 0.0371, 0.1708], ["O", "2i", 0.447, 0.3458, 0.1006], ["Cl", "2i", 0.1576, 0.7147, 0.0696], ["Cl", "2i", 0.3678, 0.4347, 0.8012], ["Cl", "2i", 0.447, 0.8306, 0.5926]]}}, "notes_on_the_results": {"notes": ["DFT reaches this structure both by itself and after a learned potential has taken the relaxation's first steps. No distortion of lower symmetry was looked for, except any that an order of spins or orbitals brings, so the crystal may be unstable against one.", "The strongest bonds, judged by their lengths, form chains, separate H₂O groups and single Cl atoms, and the shortest contact between those is H–O at 1.65 Å. Between atoms other than H it is O–O at 2.64 Å.", "The formation energy is relative to double hcp Nd, H₂ molecules, graphite, O₂ molecules and Cl₂ molecules.", "No moments survive from a start with parallel spins.", "The band gap is indirect, from the zone-boundary point k = (0.5, 0, 0) to Γ. The least direct gap lies at Γ. Here k is in the reciprocal axes of the conventional cell."]}, "run_times": {"relaxation_and_ground_state": ["The learned potential PET-OMat, first guess at the structure, which DFT may not use (80 atoms): 47 s on 4 vCPUs (AMD EPYC).", "Our DFT code, r²SCAN+rVV10 single point, 2 runs (80 atoms, 12 k-points, spin-polarised): 18 s each on 16 vCPUs (AMD EPYC).", "Our DFT code, r²SCAN+rVV10 relaxation, 3 runs (80 atoms): from 25 s (8 k-points, 10 steps) to 37 s (60 k-points, 2 steps) on 16 vCPUs (AMD EPYC), summing to 96 s.", "Our DFT code, r²SCAN+rVV10 single point with band energies, 2 runs (80 atoms, 12 k-points): 20 s (bands at 29 k-points) and 43 s (bands at 86 k-points) on 16 vCPUs (AMD EPYC).", "Together these used 55 vCPU-minutes."]}}